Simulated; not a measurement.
{"material": "amorphous La₃₉Ti₃₇Si₂₄ oxide", "nominal_atomic_percent": {"La": 13.9, "O": 64.35, "Si": 8.56, "Ti": 13.19}, "how_its_cells_were_made": "The learned potential PET-MAD-S 1.6 cooled 6 melts of about 100 atoms (starting temperature 3900 to 4300 K) at 85 to 94 K/ps, with its pressure corrected to DFT's, to 45% of their starting temperature, and then to 300 K in a few ps. VASP, in r²SCAN+rVV10 without spin, then relaxed each glass's atoms and volume at 0 K. Springs kept the hot anions from pairing. So fast a quench leaves more disorder than a real glass has, and the composition may really crystallise or unmix.", "cell": "Number 2 of 6. One cell's values scatter about the glass's.", "atoms_in_the_cell": {"La": 14, "O": 63, "Si": 8, "Ti": 13}, "structure": {"method": "A learned potential's quench, last relaxed in r²SCAN+rVV10 by our DFT code.", "cubic_cell_side_angstrom": 11.013, "positions_angstrom": {"La": [[9.59, 6.56, 3.18], [3.13, 8.0, 7.77], [5.48, 5.99, 10.21], [10.81, 6.51, 7.37], [10.43, 2.94, 4.86], [7.79, 1.74, 2.72], [2.61, 5.89, 4.29], [0.39, 10.76, 7.27], [7.67, 9.0, 8.92], [0.51, 3.24, 9.09], [6.08, 1.99, 9.98], [1.55, 0.47, 0.56], [5.35, 2.8, 6.17], [6.81, 8.97, 1.87]], "O": [[4.88, 6.32, 7.9], [8.74, 4.4, 7.21], [8.83, 10.78, 1.23], [1.57, 1.14, 9.34], [3.0, 6.43, 11.01], [10.58, 10.47, 10.16], [9.88, 1.51, 6.84], [7.92, 1.99, 0.4], [9.65, 7.92, 9.3], [5.05, 7.02, 1.64], [3.28, 3.78, 2.69], [9.08, 9.06, 3.21], [0.48, 5.08, 3.02], [9.25, 2.72, 9.23], [1.79, 3.42, 4.79], [6.35, 10.24, 10.72], [0.64, 4.24, 6.82], [10.91, 9.83, 5.09], [1.85, 9.06, 0.15], [2.37, 7.6, 2.59], [7.43, 7.14, 7.53], [10.7, 1.98, 0.15], [4.55, 1.99, 8.18], [9.69, 7.53, 5.52], [0.39, 6.84, 10.7], [1.16, 4.37, 0.14], [7.21, 8.74, 4.95], [4.94, 6.47, 4.28], [4.26, 1.74, 4.33], [3.49, 4.35, 6.35], [4.3, 10.0, 4.37], [2.99, 0.77, 2.33], [3.95, 0.19, 10.11], [2.85, 10.45, 7.43], [2.08, 2.15, 7.17], [0.21, 10.36, 2.44], [8.15, 0.38, 9.05], [6.52, 5.04, 5.9], [7.75, 2.89, 5.13], [7.27, 6.87, 2.9], [4.74, 3.83, 10.99], [7.12, 2.39, 7.74], [1.69, 5.53, 8.88], [9.96, 8.38, 0.94], [9.54, 5.25, 9.35], [0.9, 8.65, 8.42], [8.96, 9.94, 6.95], [9.63, 0.79, 3.97], [5.99, 4.63, 2.53], [9.54, 3.29, 2.63], [6.42, 10.82, 3.3], [4.36, 9.61, 1.25], [1.2, 0.96, 4.49], [7.04, 4.34, 9.49], [7.57, 7.22, 10.79], [1.79, 6.97, 6.14], [6.59, 0.26, 6.28], [9.14, 5.04, 4.85], [4.58, 8.51, 9.85], [1.02, 2.45, 2.27], [9.64, 5.42, 1.07], [5.2, 8.6, 6.61], [5.46, 1.82, 1.78]], "Si": [[4.77, 9.9, 10.67], [9.81, 9.67, 1.88], [2.09, 3.57, 6.39], [1.6, 5.79, 10.47], [8.46, 4.08, 8.8], [5.79, 6.22, 2.92], [7.98, 4.39, 5.74], [0.02, 11.0, 3.98]], "Ti": [[9.24, 1.1, 10.6], [4.78, 3.49, 1.74], [9.04, 9.12, 5.29], [4.59, 0.35, 3.2], [3.14, 0.89, 8.41], [3.17, 7.97, 1.15], [5.84, 9.84, 5.38], [10.93, 3.98, 1.71], [9.32, 6.58, 10.69], [6.01, 6.81, 6.6], [0.24, 8.75, 10.15], [8.15, 1.0, 7.28], [2.38, 2.22, 3.4]]}}, "density": {"method": "The volume that VASP's r²SCAN+rVV10 gave after the learned potential's quench.", "known_error": "It was 4% from the measured density (root mean square) in 45 oxide glasses and dense films.", "g_per_cm3": 4.72}, "thermal_conductivity": {"method": "Calculated by the harmonic theory of Allen and Feldman, in r²SCAN+rVV10 without spin, by our plane-wave PAW DFT code. That relaxed the cell's atoms again at its volume, to 0.003 eV/Å, and found its force constants by perturbation theory, at 500 eV and Γ. They were interpolated to 4×4×4 wavevectors, with the long-ranged forces of the Born charges. A mode's diffusivity sums its couplings to the others by the heat flux, and we gave that sum's delta function a Gaussian's standard deviation of 1.1 meV, which is four spacings of the lower half of the modes. The modes have Bose–Einstein statistics, and the structure is frozen at every temperature. Anharmonicity, the long free paths of sound waves, any electrons' heat and a film's interfaces are left out.", "known_error": "It usually reads low, and it failed its check on films. For about 55 bulk oxide glasses at room temperature, it gave a median 0.8 of the measured value, and 0.65 to 1.1 for eight in ten. About a quarter of those were measured as diffusivities, which we multiplied by our own heat capacities. For 19 oxide and nitride films the median was 0.8 too, but that range was 0.5 to 1.6, and it predicted the changes between one laboratory's films no better than assuming none. In–Zn and In–Ga–Zn oxides read 0.45 to 0.75, and no oxide of Hf or Zr could be checked. Other temperatures are nearly unchecked, and the cold values can be much lower still, as Si₃N₄'s was at 100 K.", "cautions": ["Some of these results are doubtful; see the notes after them."], "at_300_k_w_per_m_k": 0.768, "along_x_y_and_z_at_300_k_w_per_m_k": [0.765, 0.79, 0.748], "by_temperature_w_per_m_k": {"100 K": 0.402, "150 K": 0.546, "200 K": 0.647, "250 K": 0.717, "300 K": 0.768, "400 K": 0.831, "500 K": 0.868, "600 K": 0.89}, "notes_on_the_results": {"cautions": ["In this cell, some interpolated modes away from Γ are imaginary, and are left out.", "In this cell, halving or doubling the Gaussian changes the value at 100 K by 11%."]}}, "dielectric_response": {"method": "Perturbation theory in r²SCAN+rVV10 by our DFT code, on a shifted 2×2×2 mesh, with the ions' part from the harmonic modes at Γ. One soft mode can dominate that part in a cell.", "known_error": "These weren't themselves checked against measurements. In 356 oxide cells both constants were a median 2% above those of a method in VASP, whose static constant erred by about 25% against measured oxides. That one was 1.6 to 1.8 times too high for five of nine films with much La or Zr, and only 0.4 to 0.6 of the four highest measured constants, those of Nb₂O₅, SrTa₂O₆, LaLuO₃ and a bismuth borate.", "electronic_dielectric_constant": 4.0, "static_dielectric_constant": 25.2, "mean_born_charges_e": {"La": 4.26, "O": -2.3, "Si": 3.37, "Ti": 4.49}}, "run_times": ["r²SCAN+rVV10 relaxation, perturbation theory with a field and Allen–Feldman sums in our DFT code (98 atoms): 519 s on 16 vCPUs (AMD EPYC)."]}